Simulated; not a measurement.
{"series": "Crystals in Pm-3m with 1 Cu and 1 X in the primitive cell: Hall coefficients", "what_changes": "the element X, and at times its site or the structure's type", "about": "These values are gathered from the members' own records, and the series may have further members that aren't given here. A pair of members is compared in the methods that have both. The methods disagree on it if two put it in opposite orders, each by more than any stated margin, and it's otherwise too close to tell if one is within that margin. Signs are counted likewise. A percentage is null where the mean size is within the margin. Agreement between methods doesn't show that they're right.", "quantities": [{"quantity": "the mean weak-field Hall coefficient at 295 K, for equal mean free paths, in 1e-10 m³/C", "methods_and_checks": ["Plane-wave PAW DFT, on perfect crystals at zero pressure, some of which may really be disordered, or stable only at another pressure or temperature. The main method is r²SCAN. Every method takes the main one's 0 K lattice. The transport is semiclassical, and the scattering isn't calculated: all states are assumed to have equal paths. The mean is a third of the Hall tensor's trace, and is negative for electrons. Our Hall coefficients missed their lab check, which was fixed beforehand for equal paths. In 15 nonmagnetic compounds at room temperature, two of them silicides and none an aluminide, the main method's differed from the measured ones by a median 59%, with one sign wrong, and 5 of 14 elements' signs were wrong too. For equal times the compounds' differed by 57%, with no sign wrong. With the phonons' own scattering they differed by 39%, with no sign wrong, in the 14 that gave a value. Most of the measurements are of films or were read off figures, and three doubtful ones were left out. Other studies of three of our worst misses, which we looked for only afterwards, differ from those used by up to tenfold and lie nearer to ours, so these figures may overstate our errors up to twofold."], "members": [{"member": "CuBe (Pm-3m)", "r²SCAN": 0.452, "PBEsol": 0.452, "LAK": 0.459, "HSE06": 0.452}, {"member": "ScCu (Pm-3m)", "note": "In HSE06 the program warned of a possible lower state, with a gap or unpaired spins, though true metals can get that warning too. None was searched for. In r²SCAN its bands' parts of the mean Hall coefficient for equal paths nearly cancel, so unequal scattering could change even its sign.", "r²SCAN": 0.298, "PBEsol": 0.585, "LAK": 0.383, "HSE06": 0.311}, {"member": "CuZn (Pm-3m)", "r²SCAN": 0.447, "PBEsol": 0.432, "LAK": 0.473, "HSE06": 0.444}, {"member": "YCu (Pm-3m)", "note": "In HSE06 the program warned of a possible lower state, with a gap or unpaired spins, though true metals can get that warning too. None was searched for.", "r²SCAN": 1.19, "PBEsol": 1.38, "LAK": 1.06, "HSE06": 1.19, "r²SCAN with spin–orbit coupling": 1.18}, {"member": "PdCu (Pm-3m)", "note": "The mean Hall coefficient's sign depends on the scattering: r²SCAN's for equal paths is the opposite of that for equal times and the phonons' own scattering in r²SCAN and RPBE, and so may be wrong.", "r²SCAN": 1.37, "PBEsol": 1.65, "LAK": 0.624, "HSE06": -0.545, "r²SCAN with spin–orbit coupling": 1.27}], "agreement": {"margin": 0.05, "all methods": {"on_each_member's_sign": {"agree": 4, "disagree": 1}, "on_each_pair's_order": {"agree": 3, "disagree": 6, "too_close_to_tell": 1}}, "PBEsol against r²SCAN": {"on_each_member's_sign": {"agree": 5, "disagree": 0}, "on_each_pair's_order": {"agree": 7, "disagree": 2, "too_close_to_tell": 1}, "mean_difference": 0.148, "mean_absolute_difference_as_percent_of_the_mean_size": 20.5, "mean_absolute_difference_in_changes_between_members_as_percent_of_their_mean_size": 30.6}, "LAK against r²SCAN": {"on_each_member's_sign": {"agree": 5, "disagree": 0}, "on_each_pair's_order": {"agree": 8, "disagree": 1, "too_close_to_tell": 1}, "mean_difference": -0.152, "mean_absolute_difference_as_percent_of_the_mean_size": 26.5, "mean_absolute_difference_in_changes_between_members_as_percent_of_their_mean_size": 63.0}, "HSE06 against r²SCAN": {"on_each_member's_sign": {"agree": 4, "disagree": 1}, "on_each_pair's_order": {"agree": 5, "disagree": 4, "too_close_to_tell": 1}, "mean_difference": -0.381, "mean_absolute_difference_as_percent_of_the_mean_size": 51.4, "mean_absolute_difference_in_changes_between_members_as_percent_of_their_mean_size": 133.7}, "r²SCAN with spin–orbit coupling against r²SCAN": {"on_each_member's_sign": {"agree": 2, "disagree": 0}, "on_each_pair's_order": {"agree": 1, "disagree": 0}, "mean_difference": -0.055, "mean_absolute_difference_as_percent_of_the_mean_size": 4.3, "mean_absolute_difference_in_changes_between_members_as_percent_of_their_mean_size": 50.0}}}, {"quantity": "the mean weak-field Hall coefficient at 295 K, for equal relaxation times, in 1e-10 m³/C", "methods_and_checks": ["Plane-wave PAW DFT, on perfect crystals at zero pressure, some of which may really be disordered, or stable only at another pressure or temperature. The main method is r²SCAN. Every method takes the main one's 0 K lattice. The transport is semiclassical, and the scattering isn't calculated: all states are assumed to have equal times. The mean is a third of the Hall tensor's trace, and is negative for electrons. Our Hall coefficients missed their lab check, which was fixed beforehand for equal paths. In 15 nonmagnetic compounds at room temperature, two of them silicides and none an aluminide, the main method's differed from the measured ones by a median 59%, with one sign wrong, and 5 of 14 elements' signs were wrong too. For equal times the compounds' differed by 57%, with no sign wrong. With the phonons' own scattering they differed by 39%, with no sign wrong, in the 14 that gave a value. Most of the measurements are of films or were read off figures, and three doubtful ones were left out. Other studies of three of our worst misses, which we looked for only afterwards, differ from those used by up to tenfold and lie nearer to ours, so these figures may overstate our errors up to twofold."], "members": [{"member": "CuBe (Pm-3m)", "r²SCAN": 0.317, "PBEsol": 0.323, "LAK": 0.329, "HSE06": 0.295}, {"member": "ScCu (Pm-3m)", "note": "In HSE06 the program warned of a possible lower state, with a gap or unpaired spins, though true metals can get that warning too. None was searched for. In r²SCAN its bands' parts of the mean Hall coefficient for equal paths nearly cancel, so unequal scattering could change even its sign.", "r²SCAN": 0.293, "PBEsol": 0.434, "LAK": 0.341, "HSE06": 0.33}, {"member": "CuZn (Pm-3m)", "r²SCAN": 0.126, "PBEsol": 0.112, "LAK": 0.16, "HSE06": 0.075}, {"member": "YCu (Pm-3m)", "note": "In HSE06 the program warned of a possible lower state, with a gap or unpaired spins, though true metals can get that warning too. None was searched for.", "r²SCAN": 0.982, "PBEsol": 1.35, "LAK": 0.776, "HSE06": 1.06, "r²SCAN with spin–orbit coupling": 0.947}, {"member": "PdCu (Pm-3m)", "note": "The mean Hall coefficient's sign depends on the scattering: r²SCAN's for equal paths is the opposite of that for equal times and the phonons' own scattering in r²SCAN and RPBE, and so may be wrong.", "r²SCAN": -0.961, "PBEsol": -0.688, "LAK": -1.26, "HSE06": -1.2, "r²SCAN with spin–orbit coupling": -0.666}], "agreement": {"margin": 0.05, "all methods": {"on_each_member's_sign": {"agree": 5, "disagree": 0}, "on_each_pair's_order": {"agree": 9, "disagree": 0, "too_close_to_tell": 1}}, "PBEsol against r²SCAN": {"on_each_member's_sign": {"agree": 5, "disagree": 0}, "on_each_pair's_order": {"agree": 9, "disagree": 0, "too_close_to_tell": 1}, "mean_difference": 0.155, "mean_absolute_difference_as_percent_of_the_mean_size": 29.9, "mean_absolute_difference_in_changes_between_members_as_percent_of_their_mean_size": 25.3}, "LAK against r²SCAN": {"on_each_member's_sign": {"agree": 5, "disagree": 0}, "on_each_pair's_order": {"agree": 9, "disagree": 0, "too_close_to_tell": 1}, "mean_difference": -0.0822, "mean_absolute_difference_as_percent_of_the_mean_size": 22.4, "mean_absolute_difference_in_changes_between_members_as_percent_of_their_mean_size": 22.9}, "HSE06 against r²SCAN": {"on_each_member's_sign": {"agree": 5, "disagree": 0}, "on_each_pair's_order": {"agree": 9, "disagree": 0, "too_close_to_tell": 1}, "mean_difference": -0.0394, "mean_absolute_difference_as_percent_of_the_mean_size": 15.9, "mean_absolute_difference_in_changes_between_members_as_percent_of_their_mean_size": 17.7}, "r²SCAN with spin–orbit coupling against r²SCAN": {"on_each_member's_sign": {"agree": 2, "disagree": 0}, "on_each_pair's_order": {"agree": 1, "disagree": 0}, "mean_difference": 0.13, "mean_absolute_difference_as_percent_of_the_mean_size": 17.0, "mean_absolute_difference_in_changes_between_members_as_percent_of_their_mean_size": 17.0}}}, {"quantity": "the mean weak-field Hall coefficient at 295 K, for the phonons' own scattering, in 1e-10 m³/C", "methods_and_checks": ["Plane-wave PAW DFT, on perfect crystals at zero pressure, some of which may really be disordered, or stable only at another pressure or temperature. The main method is r²SCAN. The linearised Boltzmann equation was solved at 295 K, at each functional's own 0 K lattice and without spin–orbit coupling, with harmonic phonons and their couplings from density-functional perturbation theory. It leaves out thermal expansion, anharmonicity, defects and all other scattering. The mean is a third of the Hall tensor's trace, and is negative for electrons. Our Hall coefficients missed their lab check, which was fixed beforehand for equal paths. In 15 nonmagnetic compounds at room temperature, two of them silicides and none an aluminide, the main method's differed from the measured ones by a median 59%, with one sign wrong, and 5 of 14 elements' signs were wrong too. For equal times the compounds' differed by 57%, with no sign wrong. With the phonons' own scattering they differed by 39%, with no sign wrong, in the 14 that gave a value. Most of the measurements are of films or were read off figures, and three doubtful ones were left out. Other studies of three of our worst misses, which we looked for only afterwards, differ from those used by up to tenfold and lie nearer to ours, so these figures may overstate our errors up to twofold."], "members": [{"member": "CuBe (Pm-3m)", "r²SCAN": 0.354, "PBEsol": 0.366, "RPBE": 0.325}, {"member": "ScCu (Pm-3m)", "note": "In HSE06 the program warned of a possible lower state, with a gap or unpaired spins, though true metals can get that warning too. None was searched for.", "r²SCAN": 0.166, "PBEsol": 0.437, "RPBE": 0.4}, {"member": "CuZn (Pm-3m)", "note": "In r²SCAN and RPBE the program puts the Hall tensor's numerical error at over 5%.", "r²SCAN": 0.091, "PBEsol": 0.095, "RPBE": -0.005}, {"member": "YCu (Pm-3m)", "note": "In HSE06 the program warned of a possible lower state, with a gap or unpaired spins, though true metals can get that warning too. None was searched for. In r²SCAN the program warned that its phonons hadn't converged with their meshes.", "r²SCAN": 1.45, "PBEsol": 1.84, "RPBE": 1.83}, {"member": "PdCu (Pm-3m)", "note": "With the phonons' scattering, the methods disagree on the mean Hall coefficient's sign.", "r²SCAN": -0.432, "PBEsol": 0.132, "RPBE": -0.472}], "agreement": {"margin": 0.05, "all methods": {"on_each_member's_sign": {"agree": 3, "disagree": 1, "too_close_to_tell": 1}, "on_each_pair's_order": {"agree": 8, "disagree": 1, "too_close_to_tell": 1}}, "PBEsol against r²SCAN": {"on_each_member's_sign": {"agree": 4, "disagree": 1}, "on_each_pair's_order": {"agree": 8, "disagree": 1, "too_close_to_tell": 1}, "mean_difference": 0.248, "mean_absolute_difference_as_percent_of_the_mean_size": 49.8, "mean_absolute_difference_in_changes_between_members_as_percent_of_their_mean_size": 37.2}, "RPBE against r²SCAN": {"on_each_member's_sign": {"agree": 4, "disagree": 0, "too_close_to_tell": 1}, "on_each_pair's_order": {"agree": 9, "disagree": 1}, "mean_difference": 0.0898, "mean_absolute_difference_as_percent_of_the_mean_size": 31.2, "mean_absolute_difference_in_changes_between_members_as_percent_of_their_mean_size": 30.4}}}, {"quantity": "the transverse magnetoresistance at 295 K, in 10 T and for a path of 10 nm, in %", "methods_and_checks": ["Plane-wave PAW DFT, on perfect crystals at zero pressure, some of which may really be disordered, or stable only at another pressure or temperature. The main method is r²SCAN. Every method takes the main one's 0 K lattice. The transport is semiclassical, and the scattering isn't calculated: all states are assumed to have equal paths. It's a mean over three axes at right angles, and has no lab check."], "members": [{"member": "CuBe (Pm-3m)", "r²SCAN": 0.26, "PBEsol": 0.25, "LAK": 0.27, "HSE06": 0.26}, {"member": "ScCu (Pm-3m)", "note": "In HSE06 the program warned of a possible lower state, with a gap or unpaired spins, though true metals can get that warning too. None was searched for.", "r²SCAN": 0.81, "PBEsol": 0.66, "LAK": 0.88, "HSE06": 0.93}, {"member": "CuZn (Pm-3m)", "r²SCAN": 0.72, "PBEsol": 0.74, "LAK": 0.7, "HSE06": 0.8}, {"member": "YCu (Pm-3m)", "note": "In HSE06 the program warned of a possible lower state, with a gap or unpaired spins, though true metals can get that warning too. None was searched for.", "r²SCAN": 0.33, "PBEsol": 0.29, "LAK": 0.38, "HSE06": 0.36, "r²SCAN with spin–orbit coupling": 0.32}, {"member": "PdCu (Pm-3m)", "r²SCAN": 1.4, "PBEsol": 1.8, "LAK": 0.87, "HSE06": 0.2, "r²SCAN with spin–orbit coupling": 1.1}], "agreement": {"margin": 0.01, "all methods": {"on_each_member's_sign": {"agree": 5, "disagree": 0}, "on_each_pair's_order": {"agree": 5, "disagree": 5}}, "PBEsol against r²SCAN": {"on_each_member's_sign": {"agree": 5, "disagree": 0}, "on_each_pair's_order": {"agree": 9, "disagree": 1}, "mean_difference": 0.044, "mean_absolute_difference_as_percent_of_the_mean_size": 17.6, "mean_absolute_difference_in_changes_between_members_as_percent_of_their_mean_size": 42.0}, "LAK against r²SCAN": {"on_each_member's_sign": {"agree": 5, "disagree": 0}, "on_each_pair's_order": {"agree": 9, "disagree": 0, "too_close_to_tell": 1}, "mean_difference": -0.084, "mean_absolute_difference_as_percent_of_the_mean_size": 19.3, "mean_absolute_difference_in_changes_between_members_as_percent_of_their_mean_size": 46.0}, "HSE06 against r²SCAN": {"on_each_member's_sign": {"agree": 5, "disagree": 0}, "on_each_pair's_order": {"agree": 6, "disagree": 4}, "mean_difference": -0.194, "mean_absolute_difference_as_percent_of_the_mean_size": 40.6, "mean_absolute_difference_in_changes_between_members_as_percent_of_their_mean_size": 98.6}, "r²SCAN with spin–orbit coupling against r²SCAN": {"on_each_member's_sign": {"agree": 2, "disagree": 0}, "on_each_pair's_order": {"agree": 1, "disagree": 0}, "mean_difference": -0.155, "mean_absolute_difference_as_percent_of_the_mean_size": 17.9, "mean_absolute_difference_in_changes_between_members_as_percent_of_their_mean_size": 27.1}}}]}